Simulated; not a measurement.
{"title": "Next cycle's ligand exchange, on α-cristobalite SiO₂(101) with 4.9 single silanols per nm²: first SnCl₄ binds at O–H and loses Cl as HCl; then H₂O replaces the grafted group's Cl with OH, releasing HCl (three times); and in this step TiCl₄ binds at the grafted group's O–H and loses Cl as HCl", "sort": "next cycle's ligand exchange", "process": "Steps of this sort occur in a precursor's half-cycle of atomic layer deposition. These molecules and this surface are one of many combinations that were calculated for comparison, and need not be a working process.", "equation": "Sn–O–H* + TiCl₄ → Sn–O–TiCl₃* + HCl", "notation": "A star marks what is bound to the surface. The atoms before a grafted atom count the surface's hydrogens that its ligands have taken, and it may be bonded to more.", "surface": "α-cristobalite SiO₂(101) with 4.9 single silanols per nm², carrying the product of O–H* + SnCl₄ → O–SnCl₃* + HCl, and then of O–SnCl₃* + H₂O → O–SnCl₂(OH)* + HCl, and then of O–SnCl₂(OH)* + H₂O → O–SnCl(OH)₂* + HCl, and then of O–SnCl(OH)₂* + H₂O → O–Sn(OH)₃* + HCl. Its Sn atom is bonded to one O and one OH of the face's own", "molecules": ["SnCl₄, tin tetrachloride", "H₂O, water", "TiCl₄, titanium tetrachloride", "HCl, hydrogen chloride"], "series": [{"series": "on α-cristobalite SiO₂(101) with 4.9 single silanols per nm²: first SnCl₄ binds at O–H and loses Cl as HCl; then H₂O replaces the grafted group's Cl with OH, releasing HCl (three times); and in this step MCl₄ binds at the grafted group's O–H and loses Cl as HCl", "what_changes": "the central atom M", "here": "Ti"}, {"series": "on α-cristobalite SiO₂(101) with 4.9 single silanols per nm²: first SnCl₄ binds at O–H and loses Cl as HCl; then H₂O replaces the grafted group's Cl with OH, releasing HCl (three times); and in this step TiL₄ binds at the grafted group's O–H and loses L as HL", "what_changes": "the ligand L", "here": "Cl"}, {"series": "on α-cristobalite SiO₂(101) with 4.9 single silanols per nm², at a grafted M–OH: TiCl₄ binds at O–H and loses Cl as HCl", "what_changes": "the hydroxide or amide that is grafted beneath", "here": "Sn(OH)₃"}], "method": {"slab": "The slab was cut from the bulk crystal, with two sheets of tetrahedra. Its lowest layers are held at the bulk's places, and their cut bonds are capped with H. Its top was annealed with the learned potential PET-MAD-S 1.6, and r²SCAN+rVV10 then chose among several forms. The cell has r²SCAN+rVV10's own lattice constants. For this record DFT relaxed all but the 40 held atoms of the slab's 118 (SnSi₃₂H₁₈O₆₇), in a periodic cell of 12.86 by 12.86 Å at 99° (1.63 nm²) that is 27.5 Å high. Any DFT that went into making the slab beforehand, as for its lattice constants, was done in our DFT code, another plane-wave PAW code.", "dft": "Plane-wave PAW DFT in VASP 6.6.1, with a cutoff of 500 eV, the Γ point alone, Gaussian smearing of 0.01 eV and a dipole correction. Each gas is one molecule in a box, at the same cutoff. The PAW datasets are VASP's Cl_h, H_GW, O_GW_new, Si, Sn_d and Ti_sv_GW, whose projectors are applied in real space on slabs. Structures were converged on r²SCAN+rVV10's own forces, to 0.03 eV/Å unless a doubt says otherwise, by our optimiser, in which a learned potential only chooses the next point. Each energy is then a single point from a fresh start, with its total moment held at a whole number. Where a closed shell on a slab had orbitals that polarise easily, or a narrow gap, a start with opposed moments was tried too, and a triplet if that won, if the gap was narrow or, in r²SCAN+rVV10, if one atom had filled and empty levels close together. A molecule with a small gap was tried at other total moments. Other methods began from r²SCAN+rVV10's moments, and on a slab kept an open shell's total. The lowest state is given, and that search can miss a lower one. The values in HSE06-D3(BJ), rev-vdW-DF2 and RPBE are such single points on r²SCAN+rVV10's structures, and not those methods' own minima or saddles. RPBE has no dispersion term, so can put a state that dispersion binds, as it does a large adsorbed molecule, far too high. Short launches in RPBE start each run, seed its spins, and print the charges of r²SCAN+rVV10's orbitals, which they then hold still. Their energies and forces, of which VASP can warn, aren't used.", "search": "Paths were searched with the potential PET-MAD (PET-MAD-S 1.6, learned from r²SCAN without spin), with D3(BJ) added. From 8 choices of reacting atoms it relaxed 266 poses with the bonds half made, tried to climb from 35 of them to saddles, and drove the bonds from 20 other starts, and found 44 paths, repeats included. The choices were of these sorts: at an OH bonded to one Sn, with that group's own hydrogen; at an OH bonded to one Sn, with the proton of a neighbour, an OH bonded to one Sn. A second learned potential made 169 further searches for saddles and relaxed 200 poses of the adsorbed gas. 4 of the lowest paths were then tried in DFT. The record gives one that runs downhill from the gas if there is one, and otherwise the lowest, preferring those without side reactions. Each saddle has a negative curvature in DFT, and was followed down on both sides. A lower path, or another reaction altogether, may exist. Any barrier between the gas and the path's start wasn't searched for in DFT.", "zero_point_terms": "They are harmonic, from the vibrations of 8 atoms at and around the reacting bonds, with all the others held. Each is for r²SCAN+rVV10's own states, and needn't suit a method whose value is between others. DFT's are from central differences of 0.03 Å, which soften the turning of an X–H, so that a free H₂'s or HF's reads up to about 200i cm⁻¹. "}, "known_errors": ["This sort of step missed our check against measurements. Against 4 measured apparent activation energies, of silanes with silica's OH and of water with Al–CH₃, with zero-point terms added, r²SCAN+rVV10 was off by 0.27 eV on average (31% of their mean size), and too low in 2. On the same structures the error was 0.26 eV (30%) in HSE06-D3(BJ), 0.28 eV (33%) in rev-vdW-DF2, 0.48 eV (56%) in RPBE. Of 5 differences over 0.3 eV between those cases, r²SCAN+rVV10 had the right sign in 3, and was off by 0.45 eV (55%) on average. One reference was measured in supercritical CO₂, and one is our slope through two measured rates. No barrier of a metal precursor, or on a nitride, was checked. As a rough test of energies, one molecule's ligand exchanges in r²SCAN+rVV10 released this share of a whole cycle's measured heat, which includes the film's condensation: 72% for Al₂O₃. These checks, and any counts of repeated searches, are from calculations in our DFT code, another code. On our DFT code's structures for 81 cases, VASP's barriers and energies differed from that code's by a mean 0.016 eV in r²SCAN+rVV10 (1.4% of their mean size), by 0.009 eV or less in HSE06-D3(BJ) and RPBE (under 1%), and by 0.031 eV in rev-vdW-DF2 (3%). In the 38 quickest of 64 cases that were repeated whole, r²SCAN+rVV10's values differed by a median 0.013 eV (1%). But three of those searches ended with another path or site, and had values up to fourfold, or 1.5 eV, apart.", "In 97 random steps of this kind, searched with one potential, a second search with twice the tries found a path more than 0.1 eV lower, or one with no barrier, in 16, where barriers averaged 0.9 eV. Three slower ones hadn't ended, and neither search can find a mechanism that wasn't among its routes.", "In our DFT code, a finer k-mesh moved barriers and reaction energies by under 0.01 eV on average (under 1%), and by 0.17 eV at most.", "Energies are electronic ones, extrapolated to no smearing, with no zero-point, thermal or entropy terms and no spin–orbit coupling. They hold for this slab and coverage, and the slab's size wasn't varied for this case."], "doubts": ["Some of these results are doubtful; see the notes after them."], "reacting_bonds": {"site_and_mechanism": "at an OH bonded to one Sn, with that group's own hydrogen", "bonds_to_form": ["H118–Cl120", "Ti119–O117"], "bonds_to_break": ["O117–H118"], "bonds_free_to_break_or_stay": ["Ti119–Cl120"]}, "outcome": "One saddle was found on the path. The path's largest rise is from the adsorbed complex to the products apart.", "values": [{"quantity": "barrier", "definition": "The energy of the saddle less that of the adsorbed complex. The path itself starts 0.19 eV above the latter, and no barrier between those two was calculated.", "eV": {"r²SCAN+rVV10": 0.68, "HSE06-D3(BJ)": 0.56, "rev-vdW-DF2": 0.58, "RPBE": 0.7}, "agreement": "The slab's 3 methods with dispersion span 0.12 eV, or 18% of r²SCAN+rVV10's value.", "zero_point_term_to_add_eV": {"r²SCAN+rVV10": -0.07}}, {"quantity": "saddle's energy from the gas", "definition": "The energy of the saddle less that of the reactants apart. It's negative where the saddle lies below the gas's level.", "eV": {"r²SCAN+rVV10": -0.53, "HSE06-D3(BJ)": -0.55, "rev-vdW-DF2": -0.41, "RPBE": 0.47}, "agreement": "The slab's 3 methods with dispersion agree on the sign, and span 0.14 eV, or 26% of r²SCAN+rVV10's value. RPBE, without dispersion, has the opposite sign to r²SCAN+rVV10.", "zero_point_term_to_add_eV": {"r²SCAN+rVV10": -0.02}}, {"quantity": "reverse barrier", "definition": "The energy of the saddle less that of the path's end.", "eV": {"r²SCAN+rVV10": 0.16, "HSE06-D3(BJ)": 0.22, "rev-vdW-DF2": 0.18, "RPBE": 0.28}, "agreement": "The slab's 3 methods with dispersion span 0.06 eV, or 38% of r²SCAN+rVV10's value.", "zero_point_term_to_add_eV": {"r²SCAN+rVV10": 0.03}}, {"quantity": "largest rise", "definition": "Each method's own largest rise from one state to a later one, between the reactants and the products, among the states that it calculated. In r²SCAN+rVV10 it's from the adsorbed complex to the products apart.", "eV": {"r²SCAN+rVV10": 0.97, "HSE06-D3(BJ)": 0.77, "rev-vdW-DF2": 0.83, "RPBE": 0.7}, "agreement": "The slab's 3 methods with dispersion span 0.20 eV, or 21% of r²SCAN+rVV10's value.", "zero_point_term_to_add_eV": {"r²SCAN+rVV10": -0.15}}, {"quantity": "adsorption energy", "definition": "The energy of the adsorbed complex less that of the reactants apart. It's negative where the gas binds, before it reacts. Only places near the reacting sites were searched.", "eV": {"r²SCAN+rVV10": -1.21, "HSE06-D3(BJ)": -1.12, "rev-vdW-DF2": -0.99, "RPBE": -0.23}, "agreement": "The slab's 3 methods with dispersion agree on the sign, and span 0.22 eV, or 18% of r²SCAN+rVV10's value. RPBE, without dispersion, has the same sign as r²SCAN+rVV10.", "zero_point_term_to_add_eV": {"r²SCAN+rVV10": 0.05}}, {"quantity": "reaction energy", "definition": "The energy of the products apart less that of the reactants apart. It's negative where the step releases energy. The surface after was relaxed from this path's end, and may not be in its lowest form.", "eV": {"r²SCAN+rVV10": -0.24, "HSE06-D3(BJ)": -0.34, "rev-vdW-DF2": -0.16, "RPBE": 0.24}, "agreement": "The slab's 3 methods with dispersion agree on the sign, and span 0.18 eV, or 75% of r²SCAN+rVV10's value. RPBE, without dispersion, has the opposite sign to r²SCAN+rVV10.", "zero_point_term_to_add_eV": {"r²SCAN+rVV10": -0.1}}, {"quantity": "reaction energy to the lowest product found", "definition": "The same equation's energy, to the lowest product of a separate search over sites and conformers, which a learned potential proposed and DFT relaxed. No path to that product was calculated. This case's series take this value. Its route or site, before it relaxed: at an OH on Sn, with the proton of a neighbour, an OH bonded to one Si and one Sn, with the protons on and beside the graft free to move. In it O103 is bonded to Si81 and Sn110; O104 is bonded to H115 and Si82; O111 is bonded to H113, Ti119 and Sn110; H113 is bonded to O111; O114 is bonded to H116 and Sn110; H115 is bonded to O104; H116 is bonded to O114; O117 is bonded to H118, Ti119 and Sn110; H118 is bonded to O117; Ti119 is bonded to O111, O117, Cl122, Cl121 and Cl123.", "eV": {"r²SCAN+rVV10": -0.94, "HSE06-D3(BJ)": -0.98, "rev-vdW-DF2": -0.81, "RPBE": -0.13}, "agreement": "The slab's 3 methods with dispersion agree on the sign, and span 0.17 eV, or 18% of r²SCAN+rVV10's value. RPBE, without dispersion, has the same sign as r²SCAN+rVV10."}, {"quantity": "reaction energy before anything leaves", "definition": "The energy of the path's end less that of the reactants apart.", "eV": {"r²SCAN+rVV10": -0.69, "HSE06-D3(BJ)": -0.77, "rev-vdW-DF2": -0.6, "RPBE": 0.19}, "agreement": "The slab's 3 methods with dispersion agree on the sign, and span 0.17 eV, or 25% of r²SCAN+rVV10's value. RPBE, without dispersion, has the opposite sign to r²SCAN+rVV10.", "zero_point_term_to_add_eV": {"r²SCAN+rVV10": -0.05}}, {"quantity": "desorption energy of what leaves", "definition": "The energy of the products apart less that of the path's end. It includes the surface's relaxation afterwards, and no barrier to it was searched for.", "eV": {"r²SCAN+rVV10": 0.45, "HSE06-D3(BJ)": 0.42, "rev-vdW-DF2": 0.43, "RPBE": 0.05}, "agreement": "The slab's 3 methods with dispersion agree on the sign, and span 0.03 eV, or 7% of r²SCAN+rVV10's value. RPBE, without dispersion, has the same sign as r²SCAN+rVV10.", "zero_point_term_to_add_eV": {"r²SCAN+rVV10": -0.05}}], "rate_constants": {"about": "log₁₀ of rates in s⁻¹ over one saddle at one site, by harmonic transition-state theory. Each takes its method's energies, and r²SCAN+rVV10's quantum vibrations of the atoms that the zero-point terms cover, with those under 50 cm⁻¹ raised to that. The spread is that of the methods with dispersion. It isn't the whole error, since tunnelling, other paths, anharmonic motion and the other atoms' entropy are left out. None is given where a barrier is too low for the theory, or from a molecule that the method binds by under 3kT. They haven't been checked against measurements, and aren't rates of growth or etching.", "tables": [{"of": "From the gas over the saddle. It's for a free site and an ideal gas at 1 Torr, and holds while adsorbed molecules mostly desorb again. None is given where they would mostly fill the site. The products lie above this saddle, so the whole step can be far slower.", "rates": [{"celsius": 300, "log10_per_second": {"r²SCAN+rVV10": null, "HSE06-D3(BJ)": null, "rev-vdW-DF2": 3.9, "RPBE": -3.9}}, {"celsius": 400, "log10_per_second": {"r²SCAN+rVV10": 4.3, "HSE06-D3(BJ)": 4.5, "rev-vdW-DF2": 3.4, "RPBE": -3.2}, "spread_in_decades": 1.1}]}, {"of": "From the adsorbed complex over the saddle. The molecule can desorb instead, so this doesn't rank gases by how readily they react. The products lie above this saddle, so the whole step can be far slower.", "rates": [{"celsius": 100, "log10_per_second": {"r²SCAN+rVV10": 4.7, "HSE06-D3(BJ)": 6.2, "rev-vdW-DF2": 6.0, "RPBE": 4.4}, "spread_in_decades": 1.5}, {"celsius": 200, "log10_per_second": {"r²SCAN+rVV10": 6.4, "HSE06-D3(BJ)": 7.7, "rev-vdW-DF2": 7.5, "RPBE": 6.2}, "spread_in_decades": 1.3}, {"celsius": 300, "log10_per_second": {"r²SCAN+rVV10": 7.6, "HSE06-D3(BJ)": 8.6, "rev-vdW-DF2": 8.4, "RPBE": 7.4}, "spread_in_decades": 1.0}, {"celsius": 400, "log10_per_second": {"r²SCAN+rVV10": 8.3, "HSE06-D3(BJ)": 9.2, "rev-vdW-DF2": 9.1, "RPBE": 8.2}, "spread_in_decades": 0.9}]}, {"of": "Backwards from the path's end over the saddle. The molecule can desorb instead, so this doesn't rank gases by how readily they react.", "rates": [{"celsius": 100, "log10_per_second": {"r²SCAN+rVV10": 9.3, "HSE06-D3(BJ)": 8.6, "rev-vdW-DF2": 9.0, "RPBE": null}, "spread_in_decades": 0.7}, {"celsius": 200, "log10_per_second": {"r²SCAN+rVV10": 9.8, "HSE06-D3(BJ)": 9.3, "rev-vdW-DF2": 9.6, "RPBE": null}, "spread_in_decades": 0.5}, {"celsius": 300, "log10_per_second": {"r²SCAN+rVV10": 10.1, "HSE06-D3(BJ)": 9.7, "rev-vdW-DF2": 10.0, "RPBE": null}, "spread_in_decades": 0.4}, {"celsius": 400, "log10_per_second": {"r²SCAN+rVV10": 10.4, "HSE06-D3(BJ)": 10.0, "rev-vdW-DF2": 10.2, "RPBE": null}, "spread_in_decades": 0.4}]}]}, "notes": ["In the search for the lowest product the protons around the graft could move. So its bridging O usually keeps an H, with a neighbouring group having lost one instead, and the graft can gain a further bond to the surface. The equation shows neither.", "HSE06-D3(BJ)'s exact exchange is on VASP's coarser grid (PRECFOCK = Fast). "], "states": {"about": "All of these are r²SCAN+rVV10's, unless a key names another method. An atom's number is its place in the cell, and a bonded neighbour is any atom within about 1.3 times the sum of the covalent radii, which at a saddle can be a mere contact. Energies count from the surface before the step, with any arriving gas far away. An imaginary wavenumber is from DFT's curvature along a direction that the optimiser's model gave, so its size is roughly a lower limit. Stiff vibrations are the harmonic ones above 1300 cm⁻¹, of the atoms around the reacting bonds alone. A slab's gap and edges are those of the whole thin slab at its k-points, surface states and underside included, so they aren't the material's own. Where a molecule has no bound empty level, its LUMO is a state of its box. The dipole is the whole cell's, and is positive where its positive end is on top. Bader's charges are from VASP's smooth valence density, in basins that critic2 found, and in tests lay up to 0.23 e from those of our DFT code (about 6% of Si's, and 10% of H's). ", "in_order": [{"state": "the surface before the step", "is": "a minimum", "lengths_Å": {"O117–H118": 0.96}, "stiff_vibrations_per_cm": [3805], "bonded_neighbours_Å": {"O117": "H118 0.96, Sn110 1.96", "H118": "O117 0.96"}, "bader_charges_e": {"O117": -1.26, "H118": 0.65}, "gap_eV": {"r²SCAN+rVV10": 4.95, "HSE06-D3(BJ)": 6.18}, "band_edges_from_the_vacuum_eV": {"r²SCAN+rVV10": {"highest_filled": -7.86, "lowest_empty": -2.91}, "HSE06-D3(BJ)": {"highest_filled": -8.82, "lowest_empty": -2.64}}, "dipole_e_Å": 0.1}, {"state": "the arriving gas", "is": "a molecule of TiCl₄", "lengths_Å": {"Ti119–Cl120": 2.17}, "bonded_neighbours_Å": {"Ti119": "Cl123 2.17, Cl122 2.17, Cl120 2.17, Cl121 2.17", "Cl120": "Ti119 2.17"}, "bader_charges_e": {"Ti119": 2.01, "Cl120": -0.5}, "homo_lumo_gap_eV": {"r²SCAN+rVV10": 4.08, "HSE06-D3(BJ)": 5.12}}, {"state": "the adsorbed complex", "is": "a minimum off the path, the lowest that was found with the gas whole and none of the step's bonds parted, which may lie at another site", "energy_eV": -1.21, "lengths_Å": {"Ti119–Cl120": 2.2, "Ti119–O117": 1.94, "Cl122–Sn110": 2.56}, "stiff_vibrations_per_cm": [3753], "bonded_neighbours_Å": {"Sn110": "O98 1.97, O114 1.98, O111 1.99, O117 2.14, O103 2.26, Cl122 2.56", "O117": "H118 0.97, Ti119 1.94, Sn110 2.14", "Ti119": "O117 1.94, Cl121 2.18, Cl123 2.18, Cl120 2.20, Cl122 2.58", "Cl120": "Ti119 2.20", "Cl122": "Sn110 2.56, Ti119 2.58"}, "bader_charges_e": {"Sn110": 2.52, "O117": -1.28, "Ti119": 2.09, "Cl120": -0.51, "Cl122": -0.63, "sum over the atoms from the gas": -0.04}, "gap_eV": {"r²SCAN+rVV10": 3.21, "HSE06-D3(BJ)": 4.47}, "dipole_e_Å": -0.01, "other_bonds_since_the_reactants": "Sn110–Cl122 formed"}, {"state": "the path's start", "is": "a minimum", "energy_eV": -1.02, "lengths_Å": {"H118–Cl120": 2.48, "Ti119–O117": 2.05, "O117–H118": 0.97, "Ti119–Cl120": 2.34}}, {"state": "the saddle", "is": "a saddle", "energy_eV": -0.53, "lengths_Å": {"H118–Cl120": 1.78, "Ti119–O117": 1.86, "O117–H118": 1.06, "Ti119–Cl120": 3.25}, "angles_deg": {"O117–H118–Cl120": 159, "Ti119–Cl120–H118": 43, "H118–O117–Ti119": 99, "Cl120–Ti119–O117": 59}, "stiff_vibrations_per_cm": [2205], "bonded_neighbours_Å": {"O117": "H118 1.06, Ti119 1.86, Sn110 2.15", "H118": "O117 1.06", "Ti119": "O117 1.86, Cl123 2.16, Cl121 2.17, Cl122 2.20", "Cl120": "none"}, "bader_charges_e": {"O117": -1.24, "H118": 0.62, "Ti119": 2.07, "Cl120": -0.7}, "gap_eV": {"r²SCAN+rVV10": 2.7, "HSE06-D3(BJ)": 3.77}, "dipole_e_Å": -0.22}, {"state": "the path's end", "is": "a minimum", "energy_eV": -0.69, "lengths_Å": {"H118–Cl120": 1.32, "Ti119–O117": 1.75, "O117–H118": 1.72, "Ti119–Cl120": 4.01}, "stiff_vibrations_per_cm": [2313], "bonded_neighbours_Å": {"O117": "Ti119 1.75, Sn110 2.08", "H118": "Cl120 1.32", "Ti119": "O117 1.75, Cl121 2.19, Cl123 2.19, Cl122 2.22", "Cl120": "H118 1.32"}, "bader_charges_e": {"O117": -1.12, "H118": 0.41, "Ti119": 2.06, "Cl120": -0.43}, "gap_eV": {"r²SCAN+rVV10": 4.06, "HSE06-D3(BJ)": 5.32}, "dipole_e_Å": -0.29}, {"state": "the surface after the step", "is": "a minimum", "lengths_Å": {"Ti119–O117": 1.72}, "bonded_neighbours_Å": {"O117": "Ti119 1.72, Sn110 2.03", "Ti119": "O117 1.72, Cl123 2.20, Cl121 2.20, Cl122 2.23"}, "bader_charges_e": {"O117": -1.09, "Ti119": 2.06}, "gap_eV": {"r²SCAN+rVV10": 4.26, "HSE06-D3(BJ)": 5.38}, "band_edges_from_the_vacuum_eV": {"r²SCAN+rVV10": {"highest_filled": -8.21, "lowest_empty": -3.95}, "HSE06-D3(BJ)": {"highest_filled": -8.88, "lowest_empty": -3.5}}, "dipole_e_Å": -0.39}, {"state": "the leaving gas", "is": "a molecule of HCl", "lengths_Å": {"H118–Cl120": 1.28}, "stiff_vibrations_per_cm": [2972], "bonded_neighbours_Å": {"H118": "Cl120 1.28", "Cl120": "H118 1.28"}, "bader_charges_e": {"H118": 0.29, "Cl120": -0.29}, "homo_lumo_gap_eV": {"r²SCAN+rVV10": 7.8, "HSE06-D3(BJ)": 8.31}}]}, "structures": {"about": "Positions in Å of the reacting groups and the atoms that hold them, with the vacuum along +z. The slab is periodic in its plane, so two bonded atoms may be printed a cell apart. The minima and saddles are r²SCAN+rVV10's.", "the path's start": "Sn110 2.72 11.37 15.17; O117 1.28 11.46 16.69; H118 1.45 12.32 17.11; Ti119 -0.74 11.23 16.57; Cl120 -0.60 13.57 16.52; Cl121 -1.19 10.77 18.65; Cl122 -0.23 9.28 15.59; Cl123 -2.75 11.40 15.63", "the saddle": "Sn110 2.80 11.48 15.21; O117 1.20 11.58 16.63; H118 0.62 12.44 16.41; Ti119 -0.15 10.49 17.28; Cl120 -0.82 13.47 16.18; Cl121 -1.17 11.23 19.05; Cl122 1.00 8.73 17.92; Cl123 -1.49 9.78 15.74", "the path's end": "Sn110 2.67 11.33 15.27; O117 1.09 11.01 16.58; H118 0.07 12.40 16.51; Ti119 0.17 9.61 17.08; Cl120 -0.71 13.47 16.46; Cl121 -1.42 10.24 18.44; Cl122 1.62 8.23 18.03; Cl123 -0.64 8.69 15.27"}, "notes_on_the_results": {"doubts": ["Off the path, the search met a minimum at -1.46 eV in r²SCAN+rVV10, in which bonds have already changed (Ti119–Cl120 parted). So there may be an easier way, and no value counts from it.", "This path's product lies 0.7 eV above the lowest that was found in r²SCAN+rVV10, so the rise to it is this path's alone, and the step's may be far lower.", "The prepared hydroxide is metastable. "]}, "run_times": ["search for the lowest product with the learned potential PET-MAD and D3(BJ), 5 runs (117 to 123 atoms): 303 to 800 s each on 16 vCPUs (AMD EPYC, Intel Xeon).", "first guesses at the step's saddles with the learned potential PET-MAD and D3(BJ), 5 runs (117 to 123 atoms): 368 to 671 s each on 16 vCPUs (AMD EPYC, Intel Xeon).", "relaxations with a learned potential, and not DFT, 6 runs (115 to 123 atoms): 22 to 45 s each on one shared H100.", "checks of the proposed structures with the learned potential PET-MAD and D3(BJ), 6 runs (117 to 123 atoms): 37 to 673 s each on 8 vCPUs (AMD EPYC).", "r²SCAN+rVV10 relaxation in VASP, with the learned potential PET-MAD choosing the steps, 32 runs (112 to 123 atoms): 255 to 1,635 s each on 32 vCPUs (AMD EPYC, Intel Xeon).", "r²SCAN+rVV10 single point in VASP, after a rough start in RPBE, 35 runs (112 to 123 atoms): 184 to 1,701 s each on 32 vCPUs (AMD EPYC, Intel Xeon).", "r²SCAN+rVV10 relaxation of a molecule in VASP, with the learned potential PET-MAD choosing the steps, 4 runs (2 to 5 atoms): 59 to 235 s each on 8 vCPUs (AMD EPYC, Intel Xeon).", "r²SCAN+rVV10 single point of a molecule in VASP, after a rough start in RPBE, 4 runs (2 to 5 atoms): 86 to 210 s each on 8 vCPUs (AMD EPYC, Intel Xeon).", "search for the step's paths with the learned potential PET-MAD and D3(BJ) (123 atoms): 6,238 s on 16 vCPUs (Intel Xeon).", "searches for saddles and their ends with a learned potential, and not DFT, 3 runs (123 atoms): 47 to 210 s each on one shared H100.", "turning groups about their bonds, with no energies: 4 s on 4 vCPUs (AMD EPYC).", "r²SCAN+rVV10 search for saddles and their ends in VASP, with the learned potential PET-MAD choosing the steps (123 atoms): 28,343 s on 32 vCPUs (AMD EPYC).", "relaxations with the learned potential PET-MAD and D3(BJ), 2 runs (121 atoms): 104 to 198 s each on 16 vCPUs (Intel Xeon).", "rev-vdW-DF2 single point in VASP, after a rough start in RPBE, 6 runs (118 to 123 atoms): 338 to 975 s each on 16 vCPUs (AMD EPYC, Intel Xeon).", "RPBE single point in VASP, after a rough start in RPBE, 6 runs (118 to 123 atoms): 224 to 565 s each on 16 vCPUs (AMD EPYC, Intel Xeon).", "HSE06-D3(BJ) single point in VASP, after a rough start in RPBE, 6 runs (118 to 123 atoms): 377 to 2,413 s each on 32 vCPUs (AMD EPYC).", "rev-vdW-DF2 single point of a molecule in VASP, after a rough start in RPBE, 2 runs (2 to 5 atoms): 37 to 841 s each on 8 vCPUs (AMD EPYC, Intel Xeon).", "RPBE single point of a molecule in VASP, after a rough start in RPBE, 2 runs (2 to 5 atoms): 13 to 155 s each on 8 vCPUs (AMD EPYC, Intel Xeon).", "HSE06-D3(BJ) single point of a molecule in VASP, after a rough start in RPBE, 2 runs (2 to 5 atoms): 30 to 67 s each on 8 vCPUs (AMD EPYC, Intel Xeon).", "r²SCAN+rVV10 force constants by finite differences in VASP, 5 runs (118 to 123 atoms): 1,411 to 8,400 s each on 32 vCPUs (AMD EPYC, Intel Xeon).", "r²SCAN+rVV10 force constants by finite differences in VASP, 2 runs (2 to 5 atoms): 268 to 1,065 s each on 8 vCPUs (Intel Xeon)."]}